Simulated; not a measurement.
{"formula": "In6S7", "space_group": "P2_1/m", "property": "point defect", "of": {"defect": "Br on S's site", "site": ["S", "2e", 0.5583, 0.25, 0.5898]}, "method": {"name": "HSE06 supercell at one k-point, with the atoms held where r²SCAN left them after a search in PBEsol, and corrected for its size", "program": "VASP 6.6.1, with our DFT code for the band gap and the permittivities, and pydefect 0.10.1 for the correction", "known_error": "Twenty donors' levels were 0.13 eV from measured ones on average, but the eight deeper than 0.1 eV were 0.3 off and the worst 1.2."}, "notes": ["Only the nearest neighbours are listed, so longer bonds may be left out.", "A shallow level's depth isn't the hybrid's own, since the model takes its mass and permittivity from the study in r²SCAN."], "caution": "Some of these results are doubtful; see the notes after them.", "values": {"host_band_gap_eV": 0.81, "stable_charges": [1, 0], "transition_levels": [{"charges": "+1/0", "above_valence_band_eV": 0.81, "below_conduction_band_eV": 0.0, "kind": "shallow donor"}]}, "structure": {"cell": {"a": 9.168, "b": 3.906, "c": 17.39, "beta": 101.98}, "sites": [["In", "2e", 0.0239, 0.25, 0.1035], ["In", "2e", 0.0711, 0.25, 0.6238], ["In", "2e", 0.327, 0.25, 0.9689], ["In", "2e", 0.4719, 0.25, 0.7768], ["In", "2e", 0.6442, 0.25, 0.4531], ["In", "2e", 0.8172, 0.25, 0.6875], ["S", "2e", 0.1163, 0.25, 0.8485], ["S", "2e", 0.1671, 0.25, 0.4971], ["S", "2e", 0.2381, 0.25, 0.2286], ["S", "2e", 0.537, 0.25, 0.0894], ["S", "2e", 0.5583, 0.25, 0.5898], ["S", "2e", 0.7511, 0.25, 0.324], ["S", "2e", 0.8313, 0.25, 0.9675]], "relaxed_in": "r²SCAN", "starting_structure": "a measured one from the Crystallography Open Database"}, "ground_state": {"method": "r²SCAN", "program": "our DFT code", "energy_above_hull_meV_per_atom": 23, "magnetic_order": "none"}, "notes_on_the_results": {"notes": ["Charges from +1 to −1 were calculated, in a supercell of 78 atoms whose images lie 10.0 Å apart. There, at one mean-value k-point, away from Γ, VASP relaxed ten defect structures with PBEsol, and then, with r²SCAN, the best at each charge that the defect held. A relaxation stops, often at its first step in the second functional, once it is predicted to gain under 4 meV more in the first or 8 meV in the second, and that gain is counted. One that runs out of steps may have up to 50 meV left. The size correction (after Kumagai and Oba) uses a static permittivity of 20 to 69 by axis, from our DFT code's perturbation theory with r²SCAN. That functional gives this crystal a direct gap of only 0.46 eV, so the permittivity is a rough one, from a coarse k-mesh that avoids the points of high symmetry. Of three sites it is on the one that is lowest at a charge of +1, by 0.08 and 0.18 eV in PBEsol. Its other charges were started only there, and on another site its levels may differ. Of the seven sites that S has, only three were calculated.", "VASP then ran HSE06 on two of the defect's structures and on the perfect cell, with the atoms held. Those are the states that were stable in r²SCAN or might become so, and the hybrid hasn't tested any other charge. The valence-band top is the perfect cell's highest level, moved by r²SCAN's step from its k-point to the true top, and the gap of 0.8 eV is HSE06's by our DFT code.", "As the Fermi level rises through the gap, the defect's charge goes from +1 to 0. (+1/0) is shallow: no deeper state of its electron was found, and a hydrogen-like model with a calculated band mass of 0.42 free-electron masses binds it by under 0.01 eV. No negative state was found to be stable in the gap.", "Counting from the valence-band top, the study from r²SCAN's energies, in the same gap, has (+1/0) shallow, under 0.01 eV from the conduction-band bottom by a hydrogen-like model.", "At a charge of +1, it has 5 In at 2.91 to 3.46 Å, where S had 5 In at 2.62 to 3.50 Å.", "In HSE06 some of the charge is in a band at a charge of 0, so that state is left out.", "At a charge of −1 the extra electrons spread widely from each of the search's usual starting structures that settled in PBEsol, whose conduction band lies too low. So four distorted starting structures were relaxed again at a k-point where that band lies 0.42 eV higher. None gave a settled structure with those electrons localised in the gap. A DX centre isn't ruled out.", "These further numbers aren't settled. A state at a charge of 0 isn't counted, since some of the charge is in a band. If it is counted, then by HSE06's own states, at +1 and 0, (+1/0) lies 0.14 eV inside the conduction band. The energy of so spread an electron depends on the cell. At its one k-point, the perfect crystal's lowest empty level lies 0.31 eV above the conduction-band bottom, and the electron gains up to 0.07 eV by exchange with itself.", "The remaining notes are on the crystal's structure and ground state.", "In r²SCAN, a gap as narrow as this crystal's is often half the real one, or less."]}, "run_times": {"this_property": ["Our DFT code, r²SCAN single point (26 atoms, 16 k-points): 12 s on 4 vCPUs (AMD EPYC).", "Our DFT code, r²SCAN single point (26 atoms, 72 k-points): 11 s on 16 vCPUs (AMD EPYC).", "Our DFT code, HSE06 single point with band energies (26 atoms, 30 k-points, bands at 2 k-points): 4.8 min on 32 vCPUs (AMD EPYC).", "Our DFT code, r²SCAN single point with band energies (26 atoms, 42 k-points, bands at 4 k-points): 11 s on 16 vCPUs (AMD EPYC).", "Our DFT code, r²SCAN DFPT permittivity and Born charges with their ground state (26 atoms, 18 k-points): 5.8 min on 16 vCPUs (AMD EPYC).", "Our DFT code, r²SCAN DFPT Γ-point phonons with their ground state (26 atoms, 18 k-points): 45 min on 16 vCPUs (AMD EPYC).", "pydefect, finite-size charge corrections, 10 runs: 2 to 4 s each on 4 vCPUs, summing to 36 s.", "Its runs, timed or not, include those on the perfect crystal, and the semilocal search for the defect's structures."]}}